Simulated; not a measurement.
{"formula": "C2H12Br4HgN6", "space_group": "C2/c", "property": "refractive index and optical absorption", "method": {"name": "r²SCAN+rVV10 by independent particles, moved to HSE06's gap, without excitons, local fields, phonons or spin–orbit coupling", "program": "dft", "known_error": "In our tests on three crystals of molecules or rare-gas atoms the refractive index was 6 to 9% too high, partly because their relaxed cells are denser than the measured ones."}, "notes": ["If p, d or f levels of Hg form a band edge, spin–orbit coupling mixes them, which can brighten a weak or forbidden transition, though not one that parity forbids, and can shrink the spread between polarisations.", "The onsets rest on HSE06's gap, which is too narrow in such crystals, and leave out excitons, which lower a real edge and so take back much of that error, or reverse it. In our two tests, that gap lay 0.3 and 0.4 eV above the measured edge of absorption.", "The remaining notes are on the crystal's structure and ground state.", "In a crystal of molecules, the gap in r²SCAN+rVV10 was typically 35 to 45% narrower than by G₀W₀ in our tests."], "caution": "Some of these results are doubtful; see the notes after them.", "structure": {"cell": {"a": 10.038, "b": 11.022, "c": 13.017, "beta": 112.59}, "sites": [["Hg", "4e", 0, 0.2042, 0.25], ["C", "8f", 0.0573, 0.3236, 0.8989], ["N", "8f", 0.0482, 0.3768, 0.5796], ["N", "8f", 0.0811, 0.2055, 0.9165], ["N", "8f", 0.1424, 0.3887, 0.863], ["H", "8f", 0.013, 0.1539, 0.9386], ["H", "8f", 0.0788, 0.4627, 0.606], ["H", "8f", 0.1192, 0.3255, 0.5607], ["H", "8f", 0.1301, 0.479, 0.8501], ["H", "8f", 0.1528, 0.163, 0.8915], ["H", "8f", 0.2222, 0.3471, 0.8472], ["Br", "8f", 0.1241, 0.0999, 0.4408], ["Br", "8f", 0.1961, 0.359, 0.2258]], "relaxed_in": "r²SCAN+rVV10", "starting_structure": "a measured one from the Crystallography Open Database"}, "values": {"refractive_index_at_long_wavelengths": 1.78, "electronic_permittivity": 3.16, "refractive_index_at_589_nm": 1.83, "refractive_index_at_589_nm_by_polarisation": {"at 50° from a": 1.78, "along b": 1.84, "at 27° from c": 1.85}, "birefringence_at_long_wavelengths": 0.07, "birefringence_at_589_nm": 0.07, "abbe_number": 22, "onset_of_direct_absorption_at_1_per_μm_eV": 4.07, "onset_above_band_gap_eV": 0.04, "onset_of_direct_absorption_at_10_per_μm_eV": 4.31, "direct_absorption_at_589_nm_per_μm": 0, "efficiency_of_an_ideal_solar_cell_0.5_μm_thick_by_direct_absorption_percent": 0.0}, "ground_state": {"method": "r²SCAN+rVV10", "program": "dft", "energy_above_hull_meV_per_atom": 37, "magnetic_order": "none"}, "notes_on_the_results": {"notes": ["Every transition is moved up by 0.82 eV, which makes the least direct gap 4.04 eV, as in HSE06. That is also its band gap.", "The transition across r²SCAN+rVV10's least direct gap, at Γ, is weak: its Kane energy 2|p|²/m is 0.81 eV, as a mean over polarisations. The first transition at that point whose mean Kane energy is 1 eV or more lies 0.18 eV higher.", "Some polarisation reaches 1 per μm at 4.04 eV, and at 4.20 eV all of them do, a spread of 0.16 eV. The first polarisation lies along b and the last at 14° from a, 90° apart.", "Up to 11 eV, the mean ε₂, smoothed by 0.1 eV, has peaks of 3.0 at 4.7 eV, 1.5 at 6.1 eV, 4.1 at 7.9 eV and 3.8 at 9.8 eV.", "Spin–orbit coupling, which is left out, narrows the least direct gap by 0.09 eV, and may move the onsets by as much."]}, "run_times": {"this_property": ["HSE06 single point with band energies (50 atoms, 9 k-points, bands at 5 k-points): 17 s on 16 vCPUs (AMD EPYC).", "r²SCAN+rVV10 single point with independent-particle optics (50 atoms, 30 k-points, 242 bands, k·p interpolation between the k-points): 37 s on 16 vCPUs (AMD EPYC).", "r²SCAN+rVV10 single point with independent-particle optics (50 atoms, 30 k-points, 1 k-point for the optics, 77 empty bands): 19 s on 16 vCPUs (AMD EPYC).", "Together these used 19 vCPU-minutes."]}}